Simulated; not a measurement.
{"formula": "TlLaI", "space_group": "P-3m1", "property": "spin–orbit splittings at the band edges", "method": {"name": "r²SCAN with spin–orbit coupling", "program": "dft", "known_error": "In our tests on 11 semiconductors with no atom heavier than tellurium, r²SCAN's split-off energies were typically 5% under the measured ones (in Carrier and Wei, arXiv:cond-mat/0403409), while its gaps are usually too narrow, and its spin splittings have had only one test against measurement (Sakano et al., arXiv:1205.3005)."}, "notes": ["The bands, and so the gap, were made self-consistent with spin–orbit coupling, with no atom moved.", "The crystal has an inversion, which with time reversal keeps every level twofold, so no band's spins are split.", "The remaining notes are on the crystal's structure and ground state.", "With spin–orbit coupling a gap in r²SCAN+rVV10 is usually too narrow, so it needn't be nearer the real one than the gap without."], "caution": "The crystal's structure or ground state is in some doubt; see the notes after the results.", "values": {"r²SCAN_gap_without_the_coupling_eV": 0.47, "r²SCAN_gap_with_the_coupling_eV": 0.36, "valence_top_at": "A", "conduction_bottom_at": "M", "valence_spin_splitting_meV": 0, "valence_spin_splitting_coefficient_α_eV_Å": 0, "conduction_spin_splitting_meV": 0, "conduction_spin_splitting_coefficient_α_eV_Å": 0}, "structure": {"cell": {"a": 4.709, "c": 11.516}, "sites": [["Tl", "2d", "1/3", "2/3", 0.0482], ["La", "2c", 0, 0, 0.1919], ["I", "2d", "1/3", "2/3", 0.6414]], "relaxed_in": "r²SCAN+rVV10", "starting_structure": "a calculated one from the Alexandria database"}, "ground_state": {"method": "r²SCAN+rVV10", "program": "dft", "energy_above_hull_meV_per_atom": 0, "magnetic_order": "none"}, "notes_on_the_results": {"notes": ["Without the coupling, the valence edge at A has three levels within 409 meV. With it, the second pair of levels there lies 245 meV lower than the first, and the third 1.05 eV lower. The closest fit to one threefold level has a split-off energy of 880 meV. That doesn't count as a value, since levels so far apart may be unrelated, and fit by chance.", "Without the coupling, the conduction edge isn't a threefold level that lies clear of the other bands, so it gets no split-off energy.", "The remaining notes are on the crystal's structure and ground state.", "In r²SCAN+rVV10, a gap as narrow as this crystal's is often half the real one, or less."]}, "run_times": {"this_property": ["r²SCAN single point, 2 runs (6 atoms): 6 s (50 k-points) and 12 s (243 k-points) on 4 vCPUs (Intel Xeon).", "r²SCAN single point with band energies, 2 runs (6 atoms, 144 k-points): 8 s (bands at 8 k-points) and 14 s (bands at 71 k-points) on 4 vCPUs (Intel Xeon).", "r²SCAN+SOC single point with band energies (6 atoms, 72 k-points, with a search for the band edges over many further k-points): 11 s on 16 vCPUs (Intel Xeon).", "Together these used 5.6 vCPU-minutes."]}}